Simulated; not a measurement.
{"formula": "Y4NiAu3", "space_group": "Pmm2", "property": "electric field gradients and quadrupole couplings", "method": {"name": "r²SCAN", "program": "our DFT code", "known_error": "These runs use's own PAW data, which differ from the ground state's."}, "notes": ["The gradients are for atoms at rest. Vzz is the tensor's principal value of largest size. A coupling is the size of eQVzz/h, for the isotope's tabulated quadrupole moment Q (Stone, IAEA, INDC(NDS)-0833, 2021). A site's number counts its element's sites in the structure's order.", "Spin–orbit coupling is left out, which can move the gradients at and beside Au. In our tests it moved some heavy elements' by next to nothing, and Bi's in Bi₂Se₃ by over half."], "caution": "Some of these results are doubtful; see the notes after them.", "values": {"sites": {"Y1": {"Vzz_1e21_V_per_m2": -2.17, "asymmetry": 0.46}, "Y2": {"Vzz_1e21_V_per_m2": -1.48, "asymmetry": 0.51}, "Y3": {"Vzz_1e21_V_per_m2": 0.77, "asymmetry": 0.73}, "Y4": {"Vzz_1e21_V_per_m2": -0.56, "asymmetry": 0.47}, "Ni": {"Vzz_1e21_V_per_m2": -2.92, "asymmetry": 0.39, "isotope": "61Ni", "quadrupole_coupling_size_MHz": 11.4, "highest_NQR_line_MHz": 5.87}, "Au1": {"Vzz_1e21_V_per_m2": -24.3, "asymmetry": 0.6, "Vzz_axis": "along b", "isotope": "197Au", "quadrupole_coupling_size_MHz": 321, "highest_NQR_line_MHz": 170}, "Au2": {"Vzz_1e21_V_per_m2": 21.2, "asymmetry": 0.12, "Vzz_axis": "along a", "isotope": "197Au", "quadrupole_coupling_size_MHz": 280, "highest_NQR_line_MHz": 141}, "Au3": {"Vzz_1e21_V_per_m2": 19.6, "asymmetry": 0.45, "Vzz_axis": "along a", "isotope": "197Au", "quadrupole_coupling_size_MHz": 260, "highest_NQR_line_MHz": 134}}}, "structure": {"cell": {"a": 3.764, "b": 4.58, "c": 10.643}, "sites": [["Y", "1a", 0, 0, 0], ["Y", "1b", 0, 0.5, 0.2926], ["Y", "1c", 0.5, 0, 0.5242], ["Y", "1d", 0.5, 0.5, 0.7869], ["Ni", "1a", 0, 0, 0.7304], ["Au", "1b", 0, 0.5, 0.574], ["Au", "1c", 0.5, 0, 0.2399], ["Au", "1d", 0.5, 0.5, 0.0635]], "relaxed_in": "r²SCAN", "starting_structure": "a calculated one from the Alexandria database"}, "ground_state": {"method": "r²SCAN", "program": "our DFT code", "energy_above_hull_meV_per_atom": 13, "magnetic_order": "none"}, "notes_on_the_results": {"notes": ["By Löwdin's projections in our DFT code, Au1's d orbitals hold 9.56 electrons, and dxy + dx²−y² − (dxz + dyz)/2 − dz² is +0.01, with z along the axis of Vzz; Au2's d orbitals hold 9.58 electrons, and dxy + dx²−y² − (dxz + dyz)/2 − dz² is −0.02, with z along the axis of Vzz; Au3's d orbitals hold 9.57 electrons, and dxy + dx²−y² − (dxz + dyz)/2 − dz² is −0.03, with z along the axis of Vzz. These counts move charge from anions to cations, so they compare only between sites with like neighbours, and to about 0.03 electron. A positive imbalance makes Vzz more positive, but uneven p orbitals, which aren't counted, often outweigh it.", "The gradient at Au1, Au2 and Au3 is less sure than the known error says. Those of linear gold(I) were 11 to 38% too small, and those of square-planar gold(III) up to 1.9 mm/s off, most of all where the measured one is near zero.", "The gradient at Ni is less sure than the known error says. In our repeats of gradients over 0.3 × 10²¹ V/m² that passed our other checks, our DFT code's and VASP's sizes differed by over a quarter at 17 of 48 sites of Ni, against 4% of the sites of most other elements.", "At Y1, Y2, Y3, Y4 and Ni, a coarser mesh of k-points may change the gradient by up to a quarter, or by 0.04 × 10²¹ V/m² where it is small."]}, "run_times": {"this_property": ["Our DFT code, r²SCAN single point with electric field gradients (8 atoms, 2,184 k-points): 2.0 min on 4 vCPUs (Intel Xeon).", "Our DFT code, r²SCAN single point with electric field gradients on a coarser k-mesh as a check (8 atoms, 960 k-points): 1.7 min on 4 vCPUs (Intel Xeon).", "Our DFT code, r²SCAN single point (8 atoms, 480 k-points): 51 s on 4 vCPUs (AMD EPYC).", "Together these used 18 vCPU-minutes."]}}